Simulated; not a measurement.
{"formula": "RaPb2(CO3)2F2", "space_group": "R-3m", "property": "band gap", "method": {"name": "HSE06, without phonons or spin–orbit coupling, but for the values that name the coupling", "program": "dft", "known_error": "In our tests on ten halides of Tl or Pb, HSE06 without spin–orbit coupling missed the measured gap by 0.3 eV on average, either way."}, "notes": ["HSE06's band edges were sought on its k-mesh, at points where the ground state's bands lie at or near their edges, and where its own levels pointed to a narrower gap. So a place that symmetry doesn't fix is usually taken from those bands, and is only rough.", "The change that spin–orbit coupling makes to the gap is from HSE06 made self-consistent with it.", "In our tests on five halides of Tl or Pb, HSE06's gap with the coupling was 0.4 to 1.0 eV narrower than the measured one.", "Coordinates of k are in the reciprocal axes of the conventional cell.", "The remaining notes are on the crystal's structure and ground state.", "Nearly all the compounds of Ra from which the hull is built are copies of like elements' compounds, so a missing competing phase is likelier than usual."], "structure": {"cell": {"a": 5.18, "c": 23.477}, "sites": [["Ra", "3a", 0, 0, 0], ["Pb", "6c", 0, 0, 0.2139], ["C", "6c", 0, 0, 0.4326], ["O", "18h", 0.1434, 0.8566, 0.5667], ["F", "6c", 0, 0, 0.3089]], "relaxed_in": "r²SCAN+rVV10", "starting_structure": "a guess, made by putting other elements into another crystal's structure, with its cell estimated from like compounds, by learned potentials and a fit to DFT's volumes"}, "values": {"band_gap_eV": 5.4, "gap_type": "indirect, but nearly direct", "valence_top_at": "near k = (0.43, 0.15, 0.41)", "conduction_bottom_at": "zone-boundary point k = (0, 0.5, 1)", "least_direct_gap_eV": 5.42, "least_direct_gap_at": "zone-boundary point k = (0, 0.5, 1)", "band_gap_with_spin_orbit_eV": 5.0, "gap_type_with_spin_orbit": "indirect", "least_direct_gap_with_spin_orbit_eV": 5.03}, "ground_state": {"method": "r²SCAN+rVV10", "program": "dft", "energy_above_hull_meV_per_atom": 0, "band_gap_eV": 4.66, "band_gap_with_spin_orbit_eV": 4.26, "magnetic_order": "none"}, "run_times": {"this_property": ["HSE06 single point with band energies, 2 runs (13 atoms): 26 s (32 k-points, bands at 2 k-points) and 32 s (25 k-points, bands at 4 k-points) on 16 vCPUs (Intel Xeon).", "HSE06+SOC single point with band energies (13 atoms, 25 k-points, bands at 4 k-points): 5.7 min on 32 vCPUs (Intel Xeon).", "Together these used 3.3 vCPU-hours."]}}